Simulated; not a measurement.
{"subject": "A step of wet etching: the Si–Cl bond of Si(OSiH₃)₃–Cl, attacked in water by HF, with 3 further water molecules", "context": "The cluster is a free molecule that stands for one site of SiO₂ with leftover Cl, with no lattice to hold it. The etchant is met in dilute HF. Clusters and etchants are crossed systematically, so this needn't be a workable etch, and one step's rate isn't a film's etch rate.", "cluster_smiles": "[SiH3]O[Si:1](O[SiH3])(O[SiH3])[Cl:2]", "etchant_smiles": "[FH:3]", "numbered_atoms": "1 is the centre, 2 leaves it, and 3 or an atom like it attacks. Protons on N, O, S and halogens are free to move, so the names are of the starting forms.", "total_charge": 0, "method": {"search": "A learned potential (OrbMol-v2), with a correction for the solvent that we fitted to DFT, searched at random for the complexes, intermediates and saddles, with protons passing directly or by way of the other molecules. It kept only paths on which the named etchant breaks the named bond, though a water may bind the centre too, and which leave the cluster's other bonds whole. So an attack by another of the molecules, on another bond or on a capping group may be faster. Most of that search ran on a quicker network that we taught to copy the potential, which then refined the lowest. All structures are closed shells, so no path by way of radicals, or of the solid's own electrons and holes, was searched.", "structures_and_vibrations": "B3LYP-D4 in PySCF, in a C-PCM continuum of water with SMD's radii (but at least 2 Å for metals), then converged the lowest candidates, followed each saddle downhill to both its ends by relaxations in short steps, and gave the vibrations, by differences of its forces. Its basis is def2-SVP on H to F, and def2-TZVP on heavier atoms without the main groups' f functions, with diffuse functions on N, chalcogens and halogens. Every structure, vibration and energy here is from DFT or beyond. ", "energies": "Final energies are single points by PySCF, in the def2-TZVPD basis with density fitting, in SMD's continuum of water at 25 °C, with SMD18's radii for Br and I and at least 2 Å for each metal. Elements past Kr have def2's scalar-relativistic core potentials, and there is no other relativity, no spin–orbit coupling and no counterpoise correction. The second continuum is C-PCM, with 1.2 times the van der Waals radii (1.32 Å for H, and at least 2.4 Å for metals) and no surface tensions. The values in a vacuum are on the same structures. There most ions with two or more negative charges don't bind their last electrons, which only the basis holds in. CCSD(T) is a composite estimate of its basis limit in a vacuum, with ωB97M-V's solvation energy added: Hartree–Fock in quadruple zeta, MP2's correlation extrapolated from triple and quadruple zeta (both by PySCF), and Psi4's DLPNO-CCSD(T) less its local MP2 in triple zeta, with its normal cut-offs, but for a tight one on pairs and looser ones on triples. The bases are jun-cc-pV(n+d)Z for H, B to F and Al to Cl, cc-pwCVnZ for the d block, and aug-cc-pwCVnZ less its highest diffuse shell for the heavier p block, with core potentials from Cu on. The d block's outer cores and the heavier p block's d shells are correlated, and other cores are frozen. On 14 small reactions of ours, the local approximation was 0.014 eV (0.6% of their mean size) from canonical CCSD(T) on average, and at most 0.04 eV (3%), and bound every complex a little too weakly.", "charges_and_bond_orders": "Charges, Wiberg's bond orders (both in intrinsic atomic orbitals) and frontier levels are ωB97M-V's in SMD. Atoms are numbered by their lines in that point's own structure, and angles are in degrees.", "free_energies": "A free energy adds to each method's energy the zero-point and thermal terms of a rigid rotor and harmonic oscillator, with Grimme's free-rotor entropy for soft modes, at 1 mol/L. Each state is the lowest arrangement that was found for it, with no symmetry number or entropy of conformers, so values are for one bond. Changes of conformer and of hydrogen bonds, the moves of protons away from an intermediate's centre or within the reactants' and products' complexes, and a metal's uptake of water are all taken to be fast.", "barriers_and_rates": "The barrier is the largest rise in free energy along the path, from the separate reactants, their complex, or any intermediate that is reached before that rise's top. B3LYP-D4, with estimated thermal terms, judges which minima off the path are so reached. But where such a minimum seemed deep enough to raise the barrier, and its way in lay within about 30 kJ/mol of that top, ωB97M-V at 25 °C settles it for all methods. Every method's barrier is along the path that is lowest by ωB97M-V, which needn't be its own lowest. Rates are Eyring's, with no tunnelling or recrossing. The continuum is that of pure water at 25 °C at every temperature, which is a rough stand-in for a hot or concentrated bath, and its own entropy is counted in the energy. Bringing molecules together costs a gas's entropy here, so a barrier from the separate reactants probably grows too fast with temperature, by roughly 15 kJ/mol in 100 K, and these rates give no reliable activation energy."}, "known_errors": "These calculations missed their check against measurements, in every method. On 31 measured rates of molecules in water, ωB97M-V's barriers are 13 kJ/mol (17%) off on average, which is over a hundredfold in rate. It orders 49 of 53 clearly different pairs of molecules' rates rightly, but its differences are about as far off as the measured ones are large. Against 19 etch rates of Si, Ge and their compounds, each taken as one site's barrier, it's 27 kJ/mol (30%) off, and orders only 16 of 21 clear pairs rightly, so it doesn't predict selectivities. Its 22 activation energies are 30 kJ/mol (51%) too low on average. No molecule tested an oxidation, fluoride's attack on Si, or any bond of Si or Ge but Si–O, and nothing tested HfO₂, ZrO₂, a low-k film or any III–V compound but AlN. In our own tests, three new searches in place of the one, with an earlier and less thorough way of following them up, moved 102 barriers by 4 kJ/mol (6%) on average, 13 of them by over 10, and by at most 26. Converging and vibrating the structures again in a triple-zeta basis on every atom moved 21 smaller cases' barriers by 1.2 kJ/mol (1.4%) on average, and by at most 4. The forces leave out the grid's response. Adding it, on a finer grid, moved 34 structures' free energies by 0.3 kJ/mol on average (0.4% of a typical barrier), and by at most 3.", "separate_reactants": {"about": "The zero of every level is the cluster alone at 1 mol/L, and the etchant together with its waters at 1 mol/L, each in the continuum.", "cluster": {"centre": "Si3", "centre's_charge": 1.79, "centre's_neighbours": [{"atoms": "Si3–Cl4", "group": "Cl, which leaves", "length_ang": 2.071, "bond_order": 0.84, "charge": -0.37, "hydrogen_bonds_accepted": 0}, {"atoms": "Si3–O2", "group": "O(Si)", "length_ang": 1.607, "bond_order": 0.74, "charge": -1.01, "hydrogen_bonds_accepted": 0, "angle_from_the_leaving_atom": 108}, {"atoms": "Si3–O5", "group": "O(Si)", "length_ang": 1.607, "bond_order": 0.75, "charge": -1.01, "hydrogen_bonds_accepted": 0, "angle_from_the_leaving_atom": 108}, {"atoms": "Si3–O7", "group": "O(Si)", "length_ang": 1.606, "bond_order": 0.75, "charge": -1.01, "hydrogen_bonds_accepted": 0, "angle_from_the_leaving_atom": 109}], "highest_filled_eV": -11.166, "lowest_empty_eV": 0.632, "imaginary_modes_counted_as_real_per_cm": ["17i", "7i"]}, "etchant_with_its_waters": {"molecules": "HF + 3 H₂O", "highest_filled_eV": -11.694}}, "mechanism": "direct: no adduct of the new group was found to lie on the path", "lowest_path_found": [{"point": "the reactants' complex", "molecules": "Si₄H₉O₃Cl + HF + 3 H₂O", "free_energy_at_25_C_kJ_per_mol": {"ωB97M-V": 37.9, "PBE0-D3(BJ)": 37.9, "r²SCAN-D4": 35.5, "LC-ωPBE-D3(BJ)": 38.9, "ωB97M-V in C-PCM": 42.4}, "energy_without_thermal_terms_by_ωB97M-V_kJ_per_mol": -26.3, "centre": "Si3", "centre's_charge": 1.77, "centre's_neighbours": [{"atoms": "Si3–Cl8", "group": "Cl, which leaves", "length_ang": 2.068, "bond_order": 0.85, "charge": -0.35, "hydrogen_bonds_accepted": 0}, {"atoms": "Si3–O2", "group": "O(Si)", "length_ang": 1.608, "bond_order": 0.75, "charge": -1.0, "hydrogen_bonds_accepted": 0, "angle_from_the_leaving_atom": 109}, {"atoms": "Si3–O4", "group": "O(Si)", "length_ang": 1.599, "bond_order": 0.77, "charge": -1.0, "hydrogen_bonds_accepted": 0, "angle_from_the_leaving_atom": 110}, {"atoms": "Si3–O6", "group": "O(Si)", "length_ang": 1.625, "bond_order": 0.72, "charge": -1.0, "hydrogen_bonds_accepted": 1, "angle_from_the_leaving_atom": 108}]}, {"point": "saddle 1", "what": "Between the two ends of its descents, Si3–F9 forms, Si3–Cl8 breaks and H22 moves from F9 to O12.", "unstable_mode_per_cm": "189i", "that_mode_mostly_changes": ["Si3–F9", "F9–H22"], "free_energy_at_25_C_kJ_per_mol": {"ωB97M-V": 50.9, "PBE0-D3(BJ)": 58.3, "r²SCAN-D4": 49.9, "LC-ωPBE-D3(BJ)": 55.2, "ωB97M-V in C-PCM": 63.0}, "energy_without_thermal_terms_by_ωB97M-V_kJ_per_mol": -16.9, "centre": "Si3", "centre's_charge": 1.77, "centre's_neighbours": [{"atoms": "Si3–Cl8", "group": "Cl, which leaves", "length_ang": 2.151, "bond_order": 0.72, "charge": -0.44, "hydrogen_bonds_accepted": 0}, {"atoms": "Si3–O2", "group": "O(Si)", "length_ang": 1.618, "bond_order": 0.75, "charge": -1.0, "hydrogen_bonds_accepted": 0, "angle_from_the_leaving_atom": 99}, {"atoms": "Si3–O4", "group": "O(Si)", "length_ang": 1.619, "bond_order": 0.73, "charge": -1.01, "hydrogen_bonds_accepted": 0, "angle_from_the_leaving_atom": 100}, {"atoms": "Si3–O6", "group": "O(Si)", "length_ang": 1.63, "bond_order": 0.72, "charge": -1.0, "hydrogen_bonds_accepted": 1, "angle_from_the_leaving_atom": 98}, {"atoms": "Si3–F9", "group": "F", "length_ang": 2.259, "bond_order": 0.18, "charge": -0.62, "hydrogen_bonds_accepted": 1, "angle_from_the_leaving_atom": 179}], "other_changing_bonds": [{"atoms": "F9–H22", "length_ang": 1.296, "bond_order": 0.28}, {"atoms": "O12–H22", "length_ang": 1.088, "bond_order": 0.55}]}, {"point": "the products' complex", "molecules": "Si₄H₉O₃F + Cl⁻ + H₃O⁺ + 2 H₂O", "free_energy_at_25_C_kJ_per_mol": {"ωB97M-V": -21.2, "PBE0-D3(BJ)": -15.0, "r²SCAN-D4": -21.8, "LC-ωPBE-D3(BJ)": -14.1, "ωB97M-V in C-PCM": -15.1}, "energy_without_thermal_terms_by_ωB97M-V_kJ_per_mol": -89.8, "centre": "Si3", "centre's_charge": 1.99, "centre's_neighbours": [{"atoms": "Si3–Cl8", "group": "Cl, which leaves", "length_ang": 3.511, "bond_order": 0.04, "charge": -0.73, "hydrogen_bonds_accepted": 1}, {"atoms": "Si3–O2", "group": "O(Si)", "length_ang": 1.602, "bond_order": 0.76, "charge": -1.01, "hydrogen_bonds_accepted": 0}, {"atoms": "Si3–O4", "group": "O(Si)", "length_ang": 1.622, "bond_order": 0.72, "charge": -1.01, "hydrogen_bonds_accepted": 1}, {"atoms": "Si3–O6", "group": "O(Si)", "length_ang": 1.601, "bond_order": 0.76, "charge": -1.01, "hydrogen_bonds_accepted": 0}, {"atoms": "Si3–F9", "group": "F", "length_ang": 1.611, "bond_order": 0.62, "charge": -0.58, "hydrogen_bonds_accepted": 0}]}], "barrier": {"at_25_C_kJ_per_mol": {"ωB97M-V": 50.9, "PBE0-D3(BJ)": 58.3, "r²SCAN-D4": 49.9, "LC-ωPBE-D3(BJ)": 55.2, "ωB97M-V in C-PCM": 63.0}, "range_over_the_methods_kJ_per_mol": 13.1, "that_range_as_percent_of_ωB97M-V's_barrier": 26, "by_ωB97M-V_it_runs": "from the separate reactants to saddle 1", "its_parts_by_ωB97M-V_kJ_per_mol": {"energy_in_a_vacuum": 16.8, "the_continuum": -33.7, "zero_point_energy": 7.8, "thermal_enthalpy": -1.6, "minus_T_times_entropy": 61.6}, "the_same_rise_by_the_structures'_B3LYP-D4_kJ_per_mol": 64.1}, "rates": [{"celsius": 25, "barrier_by_ωB97M-V_kJ_per_mol": 50.9, "log10_of_the_rate_per_second_with_1_mol_per_L_of_etchant": {"ωB97M-V": 3.9, "PBE0-D3(BJ)": 2.6, "r²SCAN-D4": 4.0, "LC-ωPBE-D3(BJ)": 3.1, "ωB97M-V in C-PCM": 1.8}, "log10_of_the_dilute_rate_constant_from_the_separate_reactants_by_ωB97M-V_L_per_mol_s": 3.9}, {"celsius": 80, "barrier_by_ωB97M-V_kJ_per_mol": 62.2, "log10_of_the_rate_per_second_with_1_mol_per_L_of_etchant": {"ωB97M-V": 3.7, "PBE0-D3(BJ)": 2.6, "r²SCAN-D4": 3.8, "LC-ωPBE-D3(BJ)": 3.0, "ωB97M-V in C-PCM": 1.9}}], "another_path": {"mechanism": "associative: the centre takes a new group, and the bond breaks afterwards", "points": ["the reactants' complex", {"point": "saddle 2", "what": "Between the two ends of its descents, Si3–F9 forms, H22 moves from F9 to O11 and H26 moves from O11 to O12.", "unstable_mode_per_cm": "209i", "that_mode_mostly_changes": ["Si3–F9", "F9–H22"], "free_energy_at_25_C_kJ_per_mol": {"ωB97M-V": 52.1, "PBE0-D3(BJ)": 59.2, "r²SCAN-D4": 48.8, "LC-ωPBE-D3(BJ)": 56.1, "ωB97M-V in C-PCM": 60.6}, "energy_without_thermal_terms_by_ωB97M-V_kJ_per_mol": -17.5, "centre": "Si3", "centre's_charge": 1.76, "centre's_neighbours": [{"atoms": "Si3–Cl8", "group": "Cl, which leaves", "length_ang": 2.153, "bond_order": 0.72, "charge": -0.44, "hydrogen_bonds_accepted": 0}, {"atoms": "Si3–O2", "group": "O(Si)", "length_ang": 1.634, "bond_order": 0.71, "charge": -1.0, "hydrogen_bonds_accepted": 1, "angle_from_the_leaving_atom": 98}, {"atoms": "Si3–O4", "group": "O(Si)", "length_ang": 1.618, "bond_order": 0.75, "charge": -1.0, "hydrogen_bonds_accepted": 0, "angle_from_the_leaving_atom": 99}, {"atoms": "Si3–O6", "group": "O(Si)", "length_ang": 1.618, "bond_order": 0.73, "charge": -1.01, "hydrogen_bonds_accepted": 0, "angle_from_the_leaving_atom": 100}, {"atoms": "Si3–F9", "group": "F", "length_ang": 2.219, "bond_order": 0.18, "charge": -0.59, "hydrogen_bonds_accepted": 1, "angle_from_the_leaving_atom": 179}], "other_changing_bonds": [{"atoms": "F9–H22", "length_ang": 1.264, "bond_order": 0.3}, {"atoms": "O11–H22", "length_ang": 1.106, "bond_order": 0.53}, {"atoms": "O11–H26", "length_ang": 1.037, "bond_order": 0.63}, {"atoms": "O12–H26", "length_ang": 1.505, "bond_order": 0.2}]}, {"point": "intermediate 1", "what": "an adduct", "molecules": "Si₄H₉O₃ClF⁻ + H₃O⁺ + 2 H₂O", "free_energy_at_25_C_kJ_per_mol": {"ωB97M-V": 31.7, "PBE0-D3(BJ)": 37.7, "r²SCAN-D4": 27.7, "LC-ωPBE-D3(BJ)": 37.7, "ωB97M-V in C-PCM": 43.9}, "energy_without_thermal_terms_by_ωB97M-V_kJ_per_mol": -41.4, "centre": "Si3", "centre's_charge": 1.81, "centre's_neighbours": [{"atoms": "Si3–Cl8", "group": "Cl, which leaves", "length_ang": 2.369, "bond_order": 0.51, "charge": -0.58, "hydrogen_bonds_accepted": 0}, {"atoms": "Si3–O2", "group": "O(Si)", "length_ang": 1.66, "bond_order": 0.67, "charge": -1.0, "hydrogen_bonds_accepted": 1, "angle_from_the_leaving_atom": 88}, {"atoms": "Si3–O4", "group": "O(Si)", "length_ang": 1.639, "bond_order": 0.72, "charge": -1.01, "hydrogen_bonds_accepted": 0, "angle_from_the_leaving_atom": 89}, {"atoms": "Si3–O6", "group": "O(Si)", "length_ang": 1.634, "bond_order": 0.72, "charge": -1.01, "hydrogen_bonds_accepted": 0, "angle_from_the_leaving_atom": 90}, {"atoms": "Si3–F9", "group": "F", "length_ang": 1.742, "bond_order": 0.45, "charge": -0.6, "hydrogen_bonds_accepted": 1, "angle_from_the_leaving_atom": 179}]}, {"point": "saddle 3", "what": "Between the two ends of its descents, Si3–Cl8 breaks and H28 moves from O12 to O10.", "unstable_mode_per_cm": "85i", "that_mode_mostly_changes": ["Si3–Cl8"], "free_energy_at_25_C_kJ_per_mol": {"ωB97M-V": 35.7, "PBE0-D3(BJ)": 44.2, "r²SCAN-D4": 33.8, "LC-ωPBE-D3(BJ)": 45.7, "ωB97M-V in C-PCM": 44.5}, "energy_without_thermal_terms_by_ωB97M-V_kJ_per_mol": -36.8, "centre": "Si3", "centre's_charge": 1.88, "centre's_neighbours": [{"atoms": "Si3–Cl8", "group": "Cl, which leaves", "length_ang": 2.661, "bond_order": 0.31, "charge": -0.71, "hydrogen_bonds_accepted": 0}, {"atoms": "Si3–O2", "group": "O(Si)", "length_ang": 1.641, "bond_order": 0.69, "charge": -1.0, "hydrogen_bonds_accepted": 1, "angle_from_the_leaving_atom": 83}, {"atoms": "Si3–O4", "group": "O(Si)", "length_ang": 1.62, "bond_order": 0.74, "charge": -1.0, "hydrogen_bonds_accepted": 0, "angle_from_the_leaving_atom": 85}, {"atoms": "Si3–O6", "group": "O(Si)", "length_ang": 1.615, "bond_order": 0.76, "charge": -1.0, "hydrogen_bonds_accepted": 0, "angle_from_the_leaving_atom": 84}, {"atoms": "Si3–F9", "group": "F", "length_ang": 1.688, "bond_order": 0.51, "charge": -0.59, "hydrogen_bonds_accepted": 1, "angle_from_the_leaving_atom": 178}], "other_changing_bonds": [{"atoms": "O10–H28", "length_ang": 1.453, "bond_order": 0.23}, {"atoms": "O12–H28", "length_ang": 1.056, "bond_order": 0.6}]}, "the products' complex"], "barrier_at_25_C_kJ_per_mol": {"ωB97M-V": 52.1, "PBE0-D3(BJ)": 59.2, "r²SCAN-D4": 48.8, "LC-ωPBE-D3(BJ)": 56.1, "ωB97M-V in C-PCM": 60.6}}, "net_reaction": {"about": "That bond's reaction with the neutral reagent, between separate molecules in the continuum with no explicit water, each at 1 mol/L but for water, which is pure. Against eight measured equilibria, ωB97M-V's net reactions are 28 kJ/mol (109%) too favourable for the four in which HF replaces a borate's OH, and 6 (47%) off on average for the rest. Against the NBS tables (Wagman et al., J. Phys. Chem. Ref. Data 11, Suppl. 2, 1982), ωB97M-V in SMD hydrates a lone HF 14 kJ/mol (43%) too weakly, and a water 4 kJ/mol (16%) too strongly, which by itself makes the side with HF too high.", "smiles": "F + [SiH3]O[Si](Cl)(O[SiH3])O[SiH3] >> Cl + F[Si](O[SiH3])(O[SiH3])O[SiH3]", "free_energy_at_25_C_kJ_per_mol": {"ωB97M-V": -41.6, "PBE0-D3(BJ)": -35.3, "r²SCAN-D4": -44.4, "LC-ωPBE-D3(BJ)": -37.8, "CCSD(T)": -42.4, "ωB97M-V in C-PCM": -45.1}, "energy_without_thermal_terms_by_ωB97M-V_kJ_per_mol": -39.8}, "other_saddles_or_held_points": {"about": "These are the structures' own B3LYP-D4 energies, with no thermal terms, above the reactants' complex. None is on the paths above.", "list": [{"between": ["intermediate 1", "an adduct"], "is_a_saddle": true, "energy_kJ_per_mol": 19.9, "changing_bonds_ang": ["O–H 1.15", "O–H 1.28"]}, {"between": ["the products' complex", "an adduct"], "is_a_saddle": true, "energy_kJ_per_mol": 34.1, "changing_bonds_ang": ["O–H 1.04", "Si–Cl 2.27", "O–H 1.48", "O–H 2.89"]}]}, "starts_in_the_search": 9520, "series": ["Si–Cl, with OH or OSiH₃ on the centre, in which what changes is the number of OSiH₃ groups on the centre", "Si(OSiH₃)₃–Cl with each etchant"], "structures_ang": {"the separate cluster": ["Si -2.147 -0.123 1.710", "O -0.904 -0.178 0.624", "Si 0.536 0.230 0.038", "Cl 1.531 1.336 1.479", "O 0.398 1.128 -1.287", "Si -0.341 2.349 -2.125", "O 1.414 -1.072 -0.302", "Si 2.034 -2.541 0.139", "H -3.301 0.547 1.069", "H -2.501 -1.512 2.077", "H -1.717 0.632 2.909", "H 0.199 3.647 -1.661", "H -0.042 2.149 -3.559", "H -1.802 2.292 -1.888", "H 2.637 -3.148 -1.068", "H 3.063 -2.338 1.184", "H 0.944 -3.398 0.659"], "the reactants' complex": ["Si -0.274 2.817 1.313", "O 0.118 1.204 1.227", "Si 1.228 0.102 0.851", "O 0.661 -1.345 1.227", "Si 0.746 -2.998 1.244", "O 1.611 0.181 -0.726", "Si 2.862 0.579 -1.761", "Cl 2.950 0.480 1.931", "F -1.782 -2.322 -0.680", "O -2.476 1.354 -1.047", "O -0.883 -0.553 -2.053", "O -2.603 -0.340 1.139", "H -0.088 3.440 -0.015", "H -1.683 2.902 1.747", "H 0.613 3.465 2.306", "H -0.521 -3.516 1.799", "H 0.978 -3.500 -0.128", "H 1.877 -3.391 2.117", "H 3.274 1.977 -1.506", "H 2.330 0.425 -3.130", "H 3.995 -0.342 -1.526", "H -1.371 -1.597 -1.278", "H -3.336 1.453 -1.484", "H -2.654 0.823 -0.233", "H 0.013 -0.325 -1.741", "H -1.455 0.222 -1.788", "H -2.352 -1.138 0.631", "H -1.777 -0.058 1.563"], "saddle 1": ["Si -2.970 1.371 -1.383", "O -1.355 1.557 -1.705", "Si 0.078 1.053 -1.150", "O 0.413 -0.530 -1.214", "Si 1.397 -1.631 -1.952", "O 0.777 1.883 0.066", "Si 0.235 2.799 1.342", "Cl 1.317 1.750 -2.764", "F -1.240 0.370 0.553", "O -0.309 -3.590 1.315", "O 2.420 -0.168 1.575", "O -0.012 -1.078 1.993", "H -3.348 -0.057 -1.312", "H -3.667 1.990 -2.537", "H -3.368 2.089 -0.153", "H 1.119 -1.679 -3.406", "H 1.096 -2.949 -1.346", "H 2.818 -1.288 -1.718", "H 1.214 3.898 1.511", "H -1.099 3.364 1.044", "H 0.198 1.989 2.578", "H -0.597 -0.439 1.334", "H 0.016 -3.769 0.417", "H -1.247 -3.841 1.294", "H 3.040 -0.769 1.132", "H 2.242 0.535 0.926", "H -0.121 -2.040 1.703", "H 0.954 -0.816 1.857"], "the products' complex": ["Si -0.833 2.232 -0.848", "O -1.501 0.722 -0.812", "Si -1.511 -0.845 -1.145", "O -1.050 -1.731 0.133", "Si -0.009 -2.975 0.531", "O -0.757 -1.255 -2.496", "Si 0.484 -1.251 -3.587", "Cl 1.866 -0.092 -0.549", "F -3.061 -1.218 -1.379", "O -1.245 -0.128 2.536", "O 1.603 2.993 2.747", "O 1.229 0.490 2.246", "H -1.964 3.185 -0.957", "H -0.099 2.495 0.405", "H 0.049 2.383 -2.024", "H -0.850 -4.109 0.983", "H 0.780 -3.378 -0.650", "H 0.857 -2.530 1.640", "H -0.086 -1.748 -4.863", "H 1.558 -2.165 -3.146", "H 0.998 0.120 -3.782", "H 1.171 3.530 2.062", "H -1.406 -0.677 1.744", "H 1.385 1.485 2.424", "H 2.541 3.244 2.706", "H -1.834 0.638 2.438", "H 1.453 0.299 1.260", "H 0.232 0.285 2.382"], "saddle 2": ["Si 0.001 1.675 -2.168", "O -0.301 0.129 -1.625", "Si -1.186 -0.528 -0.417", "O -2.696 0.006 -0.192", "Si -3.514 1.192 0.626", "O -0.361 -1.085 0.859", "Si 0.164 -2.458 1.610", "Cl -1.649 -2.396 -1.383", "F -0.711 1.419 0.535", "O 2.142 -1.380 -1.743", "O 1.398 1.402 1.614", "O 2.897 -0.424 0.679", "H 0.383 1.517 -3.591", "H -1.213 2.513 -2.074", "H 1.132 2.283 -1.436", "H -3.145 1.207 2.059", "H -4.948 0.837 0.503", "H -3.296 2.520 0.012", "H -0.995 -3.303 1.980", "H 0.882 -2.035 2.832", "H 1.073 -3.219 0.724", "H 0.414 1.412 1.110", "H 1.259 -0.978 -1.859", "H 1.976 -2.334 -1.693", "H 1.829 2.259 1.460", "H 2.007 0.671 1.200", "H 3.816 -0.129 0.596", "H 2.644 -0.774 -0.217"], "intermediate 1": ["Si -0.010 1.705 -2.188", "O -0.292 0.223 -1.490", "Si -1.135 -0.230 -0.133", "O -2.755 0.010 -0.057", "Si -3.769 1.172 0.533", "O -0.335 -1.011 1.060", "Si 0.157 -2.488 1.593", "Cl -1.549 -2.304 -1.199", "F -0.809 1.306 0.621", "O 2.021 -1.297 -1.659", "O 1.752 1.518 1.463", "O 3.104 -0.301 0.380", "H 0.408 1.437 -3.583", "H -1.248 2.517 -2.177", "H 1.074 2.423 -1.480", "H -3.568 1.359 1.990", "H -5.151 0.699 0.285", "H -3.560 2.462 -0.166", "H -0.997 -3.360 1.910", "H 0.921 -2.234 2.840", "H 1.048 -3.156 0.618", "H 0.802 1.471 1.212", "H 1.117 -0.915 -1.717", "H 1.896 -2.252 -1.534", "H 2.514 0.456 0.816", "H 1.772 1.405 2.427", "H 3.950 0.094 0.105", "H 2.642 -0.711 -0.470"], "saddle 3": ["Si -0.026 1.801 -2.217", "O -0.220 0.380 -1.373", "Si -1.027 -0.032 -0.005", "O -2.645 0.053 -0.017", "Si -3.867 1.030 0.511", "O -0.263 -0.949 1.083", "Si 0.092 -2.479 1.591", "Cl -1.374 -2.333 -1.294", "F -0.747 1.431 0.792", "O 1.950 -1.330 -1.655", "O 1.968 1.624 1.352", "O 3.051 -0.469 0.429", "H 0.351 1.428 -3.598", "H -1.301 2.555 -2.212", "H 1.047 2.613 -1.602", "H -3.813 1.166 1.986", "H -5.140 0.390 0.112", "H -3.759 2.368 -0.116", "H -1.132 -3.278 1.808", "H 0.777 -2.298 2.896", "H 1.019 -3.167 0.668", "H 0.995 1.635 1.245", "H 1.085 -0.865 -1.700", "H 1.722 -2.269 -1.551", "H 2.579 0.390 0.790", "H 2.121 1.669 2.310", "H 3.973 -0.241 0.216", "H 2.587 -0.827 -0.450"]}, "run_times": ["search by a learned potential (OrbMol-v2) plus a model of solvation (28 atoms): 1,366 s on 32 vCPUs (Intel Xeon).", "convergence of saddles, with the descents to their ends, by B3LYP-D4 in C-PCM water, in PySCF, 5 runs (28 atoms): 546 to 2,877 s each on 16 vCPUs (AMD EPYC, Intel Xeon).", "relaxation of the lowest candidates by B3LYP-D4 in C-PCM water, in PySCF, 4 runs (28 atoms): 51 to 843 s each on 16 vCPUs (AMD EPYC).", "vibrations by B3LYP-D4 in C-PCM water, in PySCF, 6 runs (28 atoms): 511 to 855 s each on 32 vCPUs (AMD EPYC, Intel Xeon).", "search by a learned potential (OrbMol-v2) plus a model of solvation, 3 runs (11 to 17 atoms): 192 to 243 s each on 16 vCPUs (AMD EPYC).", "relaxation of the lowest candidates by B3LYP-D4 in C-PCM water, in PySCF, 2 runs (17 atoms): 188 to 213 s each on 8 vCPUs (AMD EPYC).", "vibrations by B3LYP-D4 in C-PCM water, in PySCF, 2 runs (17 atoms): 227 to 233 s each on 16 vCPUs (AMD EPYC).", "relaxation of the lowest candidates by B3LYP-D4 in C-PCM water, in PySCF, 3 runs (2 to 11 atoms): 12 to 117 s each on 4 vCPUs (AMD EPYC).", "vibrations by B3LYP-D4 in C-PCM water, in PySCF, 3 runs (2 to 11 atoms): 7 to 113 s each on 4 vCPUs (AMD EPYC).", "search by a learned potential (OrbMol-v2) plus a model of solvation, 2 runs (2 atoms): 9 to 11 s each on 4 vCPUs (AMD EPYC).", "def2-TZVPD single points in PySCF, in four functionals in SMD water, and in ωB97M-V also in C-PCM and a vacuum, 6 runs (28 atoms): 548 to 717 s each on 8 vCPUs (AMD EPYC, Intel Xeon).", "def2-TZVPD single points in PySCF, in four functionals in SMD water, and in ωB97M-V also in C-PCM and a vacuum, 5 runs (2 to 17 atoms): 9 to 267 s each on 4 vCPUs (AMD EPYC)."]}